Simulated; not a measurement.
{"formula": "MoFeSn", "space_group": "F-43m", "property": "relaxed structure and formation energy", "method": {"name": "r²SCAN", "program": "dft", "known_error": "On alloys and other crystals with few anions or none in our tests, it missed measured formation enthalpies by 0.05 eV per atom and volumes by 1.5% on average. Its competing phases and elements may have used any of our builds. Put on one zero, their energies agreed within 0.13 meV per atom in nine of ten, but about one magnetic run in fifty ended in another state."}, "notes": ["A learned potential took the relaxation's first steps, and DFT finished it. No distortion of lower symmetry was looked for, except any that an order of spins or orbitals brings, so the crystal may be unstable against one.", "The values with spin–orbit coupling rest on a further run, with no atom moved. All the others leave it out.", "The hull is built from a list of measured and predicted phases of these elements, in the same method. Most of those were relaxed by a learned potential and then loosely by DFT, which in a few left the potential's cell as it was.", "In our tests the cohesive energies of 22 transition metals missed by 0.4 eV per atom on average, and a compound carries its elements' errors in proportion.", "The formation energy is relative to bcc Mo, ferromagnetic bcc Fe and grey Sn.", "Our list of phases has no other structure of this formula, so none was compared.", "r²SCAN puts the magnetic metals Cr, Fe and Co too low in energy beside many of their compounds, so one that has been made can seem unstable, most of all where that element is among its competing phases. In our tests, the formation energies of CoSb, Co₂P, Zr₂Co, HfCo₂, FeGe, FeSi and Cr₃Si lay about 0.1 to 0.2 eV per atom above measured ones, but those of Pt's alloys with Cr or Fe (CrPt₃, FePt, FePt₃ and Fe₃Pt) lay about as far below.", "In an intermetallic compound, boride, carbide or silicide of a transition metal, the gap in r²SCAN can be too wide as well as too narrow."], "caution": "Some of these results are doubtful; see the notes after them.", "structure": {"cell": {"a": 5.844}, "sites": [["Mo", "4a", 0, 0, 0], ["Fe", "4c", 0.25, 0.25, 0.25], ["Sn", "4b", 0.5, 0.5, 0.5]], "relaxed_in": "r²SCAN", "before_relaxation": {"source": "a calculated one from the Open Quantum Materials Database", "space_group": "F-43m", "cell": {"a": 5.879}, "sites": [["Mo", "4a", 0, 0, 0], ["Fe", "4c", 0.25, 0.25, 0.25], ["Sn", "4b", 0.5, 0.5, 0.5]]}}, "values": {"formation_energy_eV_per_atom": 0.228, "energy_above_hull_meV_per_atom": 228, "cohesive_energy_eV_per_atom": 4.29, "band_gap_eV": 0.1, "gap_is_direct": false, "least_direct_gap_eV": 0.83, "density_g_per_cm3": 9.0, "volume_Å3_per_atom": 16.63, "magnetic_order": "none", "formation_energy_with_spin_orbit_eV_per_atom": 0.228, "band_gap_with_spin_orbit_eV": 0.08, "least_direct_gap_with_spin_orbit_eV": 0.72, "dimensions_of_bonding": 3, "is_polar": false, "nearest_neighbours_Å": {"Fe–Sn": 2.53, "Mo–Fe": 2.53}, "neighbours": {"Mo": "4 Fe at 2.53 Å and 6 Sn at 2.92 Å", "Fe": "4 Mo at 2.53 Å and 4 Sn at 2.53 Å", "Sn": "4 Fe at 2.53 Å and 6 Mo at 2.92 Å"}, "lowest_mixture_of_other_formulas": [{"formula": "Fe", "share_of_atoms": 0.333}, {"formula": "Mo", "share_of_atoms": 0.333}, {"formula": "Sn", "share_of_atoms": 0.333}], "energy_above_that_mixture_meV_per_atom": 228}, "notes_on_the_results": {"notes": ["With a gap as narrow as this crystal's, r²SCAN can put the wrong valley lowest, as it does in Ge.", "No lower state came from starting with parallel or opposed spins.", "The band gap is indirect, from L to X. The least direct gap lies at X."]}, "run_times": {"relaxation_and_ground_state": ["The learned potential PET-OMat, first guess at the structure, which DFT may not use (3 atoms): 8 s on 4 vCPUs (AMD EPYC).", "r²SCAN single point, 8 runs: from 4 s (3 atoms, 6×6×6 k-mesh) to 19 s (6 atoms, 512 k-points, spin-polarised, light settings) on 4 vCPUs (AMD EPYC), summing to 67 s.", "r²SCAN relaxation (3 atoms, 7×7×7 k-mesh, 4 steps): 8 s on 4 vCPUs (AMD EPYC).", "r²SCAN relaxation, 2 runs (6 atoms, 360 k-points, spin-polarised, 6 steps): 12 to 19 s each on 16 vCPUs (AMD EPYC).", "r²SCAN single point, 2 runs (3 atoms, spin-polarised, light settings): 9 s (9×9×9 k-mesh) and 16 s (1,024 k-points) on 4 vCPUs (AMD EPYC).", "r²SCAN single point with band energies, 2 runs (3 atoms, 432 k-points): 5 s (bands at 20 k-points) and 7 s (bands at 98 k-points) on 4 vCPUs (AMD EPYC).", "r²SCAN+SOC single point with band energies (3 atoms, 6×6×6 k-mesh, bands at 9 k-points): 7 s on 4 vCPUs (AMD EPYC).", "Together these used 17 vCPU-minutes."]}}